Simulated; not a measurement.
{"formula": "Ti2IrPd", "space_group": "P4/mmm", "property": "Bader charges", "method": {"name": "r²SCAN, with Bader's analysis of the density", "program": "our DFT code", "known_error": "In our tests on over 100 crystals, our DFT code's and VASP's mean charges of an element differed by 0.01 e in the median, and by about 0.3 e at most, in perchlorates, where our DFT code's match a calculation with all the electrons."}, "notes": ["A Bader charge is not an oxidation state: in a salt it's usually smaller, and in an alloy it also counts how the atoms share the space.", "Our own script averages the atoms' charges, and gives any maximum of the density on a bond between two like atoms of a non-metal or metalloid to those atoms.", "Electrons between the atoms, as in an electride, count as an atom's unless the density has a maximum there.", "The values leave out spin–orbit coupling."], "caution": "The crystal's structure or ground state is in some doubt; see the notes after the results.", "structure": {"cell": {"a": 4.082, "c": 3.624}, "sites": [["Ti", "2e", 0, 0.5, 0.5], ["Ir", "1a", 0, 0, 0], ["Pd", "1c", 0.5, 0.5, 0]], "relaxed_in": "r²SCAN", "starting_structure": "a calculated one from the Alexandria database"}, "values": {"mean_charges_e": {"Ti": 1.41, "Ir": -1.68, "Pd": -1.15}, "mean_basin_volumes_Å3": {"Ti": 9.8, "Ir": 22.1, "Pd": 18.7}}, "ground_state": {"method": "r²SCAN", "program": "our DFT code", "energy_above_hull_meV_per_atom": 56, "magnetic_order": "antiferromagnetic"}, "notes_on_the_results": {"notes": ["The remaining notes are on the crystal's structure and ground state.", "DFT often gives a metal weak moments that the real one lacks, so this one's may not be real."]}, "run_times": {"this_property": ["Our DFT code, r²SCAN single point with Bader charges (8 atoms, 1,728 k-points, spin-polarised): 43 s on 16 vCPUs (Intel Xeon)."]}}